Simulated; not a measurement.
{"formula": "In2ZrBr2Cl4", "space_group": "C2/m", "property": "relaxed structure and formation energy", "method": {"name": "r²SCAN+rVV10", "program": "dft"}, "notes": ["The hull is built from a list of measured and predicted phases of these elements, in the same method. Most of those were relaxed by a learned potential and then loosely by DFT, which in a few left the potential's cell as it was.", "In our tests the cohesive energies of 22 transition metals missed by 0.4 eV per atom on average, and a compound carries its elements' errors in proportion.", "Our list of phases has no other structure of this formula, so none was compared.", "The gap of a halide in r²SCAN+rVV10 is typically 25 to 35% too narrow, by our tests."], "caution": "Some of these results are doubtful; see the notes after them.", "structure": {"cell": {"a": 12.674, "b": 6.998, "c": 7.135, "beta": 124.99}, "sites": [["In", "4i", 0.2435, 0, 0.7719], ["Zr", "2a", 0, 0, 0], ["Br", "4i", 0.2508, 0, 0.3134], ["Cl", "8j", 0.0294, 0.2469, 0.7876]], "relaxed_in": "r²SCAN+rVV10", "before_relaxation": {"source": "a calculated one from the Alexandria database", "space_group": "C2/m", "cell": {"a": 12.735, "b": 7.18, "c": 7.584, "beta": 111.77}, "sites": [["In", "4i", 0.2695, 0, 0.7865], ["Zr", "2a", 0, 0, 0], ["Br", "4i", 0.1908, 0, 0.3044], ["Cl", "8j", 0.081, 0.2435, 0.8531]]}}, "values": {"formation_energy_eV_per_atom": -1.543, "energy_above_hull_meV_per_atom": 4, "cohesive_energy_eV_per_atom": 3.71, "band_gap_eV": 2.47, "gap_is_direct": false, "least_direct_gap_eV": 2.67, "density_g_per_cm3": 3.99, "volume_Å3_per_atom": 28.8, "magnetic_order": "none", "dimensions_of_bonding": 3, "is_polar": false, "nearest_neighbours_Å": {"Zr–Cl": 2.46, "Zr–Br": 2.64, "In–Cl": 3.27}, "neighbours": {"In": "8 Cl (4 at 3.27 to 3.31 and 4 at 3.88 to 3.98 Å) and 3 Br (1 at 3.33 and 2 at 3.56 Å) [1 more Br at 3.81 Å]", "Zr": "4 Cl at 2.46 Å and 2 Br at 2.64 Å [ZrCl₄Br₂ octahedron]", "Br": "1 Zr at 2.64 Å and 1 In at 3.33 Å (Zr–Br–In 98°)", "Cl": "1 Zr at 2.46 Å and 4 In (2 at 3.27 to 3.31 and 2 at 3.88 to 3.98 Å)"}, "lowest_mixture_of_other_formulas": [{"formula": "In2ZrCl6", "space_group": "P4/mnc", "share_of_atoms": 0.667, "formation_energy_eV_per_atom": -1.697, "structure_is_by_analogy": true}, {"formula": "In2ZrBr6", "space_group": "P2_1/c", "share_of_atoms": 0.333, "formation_energy_eV_per_atom": -1.244, "structure_is_from": "OQMD"}], "energy_above_that_mixture_meV_per_atom": 4}, "notes_on_the_results": {"notes": ["DFT reaches this structure both by itself and after a learned potential has taken the relaxation's first steps. No distortion of lower symmetry was looked for, except any that an order of spins or orbitals brings, so the crystal may be unstable against one.", "The crystal's relaxation moved far from the starting structure.", "Through its 3 Br and 8 Cl, In shares faces with 4 In and 3 Zr, edges with 2 In and 1 Zr, and corners with 10 In. Through its 2 Br and 4 Cl, Zr shares faces with 6 In, and edges with 2 In.", "The formation energy is relative to fcc In, ω-Zr (lower in r²SCAN+rVV10 than its usual form), solid Br₂ and Cl₂ molecules.", "No moments survive from a start with parallel spins.", "The band gap is indirect, from the zone-boundary point k = (0.5, 0.5, −0.5) to Γ. The least direct gap lies at the zone-boundary point k = (0.5, 0.5, −0.5). Here k is in the reciprocal axes of the conventional cell."], "on_the_method": {"known_error": "On compounds with a large volume per atom in our tests, it missed measured formation enthalpies by 0.06 eV per atom and volumes by 1.7% on average. Its competing phases and elements may have used any of our builds. Put on one zero, their energies agreed within 0.13 meV per atom in nine of ten, but about one magnetic run in fifty ended in another state."}}, "run_times": {"relaxation_and_ground_state": ["The learned potential PET-MAD, first guess at the structure, which DFT may not use (9 atoms): 11 s on 4 vCPUs (Intel Xeon).", "r²SCAN+rVV10 single point, 2 runs (9 atoms, 30 k-points, spin-polarised): 23 to 24 s each on 4 vCPUs (Intel Xeon).", "r²SCAN+rVV10 relaxation, 3 runs (9 atoms): from 16 s (3×3×3 k-mesh, 8 steps) to 36 s (30 k-points, 10 steps) on 4 vCPUs (Intel Xeon), summing to 70 s.", "r²SCAN+rVV10 relaxation, 2 runs (9 atoms, 2 steps): 4 s (144 k-points) and 7 s (48 k-points) on 16 vCPUs.", "r²SCAN+rVV10 single point with band energies (9 atoms, 48 k-points, bands at 88 k-points): 13 s on 16 vCPUs (Intel Xeon).", "r²SCAN+rVV10 single point with band energies (9 atoms, 48 k-points, bands at 47 k-points): 19 s on 4 vCPUs (Intel Xeon).", "Together these used 16 vCPU-minutes."]}}